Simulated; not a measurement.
{"formula": "Ba2Mg6ZnIn", "space_group": "R-3m", "property": "plasma frequency and Fermi velocity", "method": {"name": "r²SCAN", "program": "The DFT code and BoltzTraP2 26.3.1", "known_error": "In our tests on 28 metals, its plasma frequencies missed the measured ones by 13% in the median and were mostly too high, most of all in the magnets Fe and FeSn, at 1.7 and 2.6 times the measured."}, "notes": ["BoltzTraP2 interpolated the bands from 1469 irreducible k-points. The sums over the Fermi surface are at 300 K, without spin–orbit coupling. The plasma frequency is Drude's, unscreened. All electrons are taken to have one mean free path λ, which isn't calculated. Correlations that make electrons heavier are left out."], "structure": {"cell": {"a": 7.269, "c": 19.661}, "sites": [["Ba", "6c", 0, 0, 0.2074], ["Mg", "18h", 0.1394, 0.8606, 0.6192], ["Zn", "3a", 0, 0, 0], ["In", "3b", 0, 0, 0.5]], "relaxed_in": "r²SCAN", "starting_structure": "a calculated one from the Alexandria database"}, "values": {"plasma_frequency_eV": 2.55, "rms_fermi_velocity_1e5_m_per_s": 3.99, "resistivity_times_mean_free_path_1e-16_ohm_m2": 32.2, "lowest_plasma_frequency_eV": 1.82, "highest_plasma_frequency_eV": 2.84, "resistivity_times_mean_free_path_along_best_axis_1e-16_ohm_m2": 26.3, "resistivity_times_mean_free_path_along_worst_axis_1e-16_ohm_m2": 58.1}, "ground_state": {"method": "r²SCAN", "program": "dft", "energy_above_hull_meV_per_atom": 75, "magnetic_order": "none"}, "notes_on_the_results": {"notes": ["The plasma frequency is 2.84 eV in the ab plane and 1.82 along c, with a root mean square of 2.55. On their own k-mesh, these sums have 0.47 states per eV and atom at the Fermi level.", "The resistivity times λ is 26.3 × 10⁻¹⁶ Ω m² in the ab plane and 58.1 along c, with a harmonic mean of 32.2."]}, "run_times": {"this_property": ["r²SCAN single point with band energies (10 atoms, 196 k-points, bands at 40 k-points): 23 s on 4 vCPUs (Intel Xeon).", "r²SCAN single point with band energies, 8 runs (10 atoms, 196 k-points): from 9 s (bands at 85 k-points) to 63 s (bands at 1,469 k-points) on 16 vCPUs (Intel Xeon), summing to 3.5 min.", "BoltzTraP2, band interpolation and Boltzmann transport, 5 runs (10 atoms, 5 bands): from 3 s (40 irreducible k-points) to 19 s (1,469 irreducible k-points) on 4 vCPUs (AMD EPYC), summing to 35 s.", "Together these used 60 vCPU-minutes."]}}